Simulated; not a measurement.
{"formula": "InOF", "space_group": "Fddd", "property": "spin–orbit splittings at the band edges", "method": {"name": "r²SCAN with spin–orbit coupling", "program": "dft", "known_error": "In our tests on 11 semiconductors with no atom heavier than tellurium, r²SCAN's split-off energies were typically 5% under the measured ones (in Carrier and Wei, arXiv:cond-mat/0403409), while its gaps are usually too narrow, and its spin splittings have had only one test against measurement (Sakano et al., arXiv:1205.3005)."}, "notes": ["The bands, and so the gap, were made self-consistent with spin–orbit coupling, with no atom moved.", "The crystal has an inversion, which with time reversal keeps every level twofold, so no band's spins are split.", "The remaining notes are on the crystal's structure and ground state.", "The gap of an oxide of Zn, Cd, In or tetravalent Sn in r²SCAN is often half the real one."], "structure": {"origin_choice": 2, "cell": {"a": 7.06, "b": 8.392, "c": 10.225}, "sites": [["In", "16f", 0.125, 0.4246, 0.125], ["O", "16g", 0.125, 0.125, 0.4884], ["F", "16c", 0, 0, 0]], "relaxed_in": "r²SCAN", "starting_structure": "a measured one from the Crystallography Open Database"}, "values": {"r²SCAN_gap_without_the_coupling_eV": 2.14, "r²SCAN_gap_with_the_coupling_eV": 2.14, "valence_top_at": "Γ", "conduction_bottom_at": "Γ", "valence_spin_splitting_meV": 0, "valence_spin_splitting_coefficient_α_eV_Å": 0, "conduction_spin_splitting_meV": 0, "conduction_spin_splitting_coefficient_α_eV_Å": 0}, "ground_state": {"method": "r²SCAN", "program": "dft", "energy_above_hull_meV_per_atom": 0, "magnetic_order": "none"}, "notes_on_the_results": {"notes": ["Without the coupling, neither edge is a threefold level that lies clear of the other bands, so no split-off energy is given."]}, "run_times": {"this_property": ["r²SCAN+SOC single point with band energies (12 atoms, 75 k-points, with a search for the band edges): 36 s on 16 vCPUs (AMD EPYC)."]}}